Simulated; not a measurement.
{"formula": "MnCrTi(PO4)3", "space_group": "R3c", "property": "piezoelectric response", "method": {"name": "r²SCAN+U (U = 1.7 eV on Mn, 1 eV on Cr and 1.4 eV on Ti), from the Berry phases and stresses of strained cells, the Born charges and the vibrations at Γ, at 0 K, with those charges from Berry phases, and with the electronic permittivity in HSE06, in its magnetic order", "program": "dft", "known_error": "In our tests of r²SCAN on three crystals like wurtzite, d₃₃ was 2 to 20% from the measured one, and a soft crystal's coefficients, or those whose electrons' and atoms' parts largely cancel, can be much further off; none of those tests was on a magnet."}, "notes": ["Perturbation theory here doesn't take r²SCAN with spin, so the electronic permittivity, on which k² and g rest in part, is HSE06's. In our tests HSE06's electronic permittivity was 5% below the measured one in MnO, and 7 to 25% below PBEsol+U's in four oxides.", "The coefficients are the independent ones of one domain, in Voigt's notation, with x along a and y in the plane of a and b. e is for a held strain, and d for a free crystal. Both change sign in the inverted crystal.", "The remaining notes are on the crystal's structure and ground state.", "In our tests on oxides, the gap in r²SCAN with a U missed measured ones by 0.5 eV on average, and was about as often too wide as too narrow.", "r²SCAN+U can choose the wrong magnetic order, or give one to a crystal that really has none."], "caution": "The crystal's structure or ground state is in some doubt; see the notes after the results.", "values": {"largest_longitudinal_e_C_per_m2": 0.16, "largest_longitudinal_d_pC_per_N": 0.9, "largest_shear_d_pC_per_N": 1.7, "size_of_hydrostatic_d_pC_per_N": 0.7, "largest_longitudinal_g_mV_m_per_N": 10.3, "largest_thickness_coupling_k2_percent": 0.1, "largest_shear_thickness_coupling_k2_percent": 0.2, "largest_clamped_film_e31f_C_per_m2": 0.08, "largest_harvesting_figure_GPa": 0.07, "e_C_per_m2": {"e15": -0.09, "e22": 0.05, "e31": -0.09, "e33": -0.13}, "d_pC_per_N": {"d15": -1.5, "d22": 0.4, "d31": -0.1, "d33": -0.5}, "elastic_constants_GPa": {"C11": 250, "C12": 112, "C13": 96.5, "C33": 217, "C44": 64.6, "C14": -3.6}}, "structure": {"cell": {"a": 8.532, "c": 20.923}, "sites": [["Mn", "6a", 0, 0, 0.0009], ["Cr", "6a", 0, 0, 0.1414], ["Ti", "6a", 0, 0, 0.3543], ["P", "18b", 0.0002, 0.2917, 0.248], ["O", "18b", 0.0002, 0.1943, 0.1883], ["O", "18b", 0.0238, 0.1857, 0.9207], ["O", "18b", 0.1444, 0.4774, 0.9755], ["O", "18b", 0.1666, 0.4828, 0.2449]], "relaxed_in": "r²SCAN+U (U = 1.7 eV on Mn, 1 eV on Cr and 1.4 eV on Ti)", "starting_structure": "a calculated one from the Materials Project"}, "ground_state": {"method": "r²SCAN+U", "program": "dft", "energy_above_hull_meV_per_atom": 0, "magnetic_order": "ferrimagnetic", "kind_of_order_is_decided_in_this_method": false}, "notes_on_the_results": {"notes": ["The longitudinal e is largest in size along (x, y, z) = (0.00, −0.74, 0.68), at −0.16 C/m². Of that, −0.06 comes from the electrons with the atoms held, and −0.10 from the atoms' shifts, to which the vibration at 338 cm⁻¹ (69% O and 18% Ti, by kinetic energy) gives −0.21.", "A plate's most nearly longitudinal thickness vibration has a coupling k² of up to 0.1%, with the plate's normal along (x, y, z) = (0.00, −0.69, 0.72). Along it, the static permittivity with the cell held is 9.9, and the stiffness against stretching is 226 GPa. A shear thickness vibration's k² is up to 0.2%, with the normal along a. Its motion is along (x, y, z) = (0.00, 0.48, 0.88), with an e of 0.10 C/m² in size and a stiffness at zero field of 62.6 GPa. The static permittivity along that normal is 10.4.", "In a film that its substrate holds in the plane, the transverse coefficient e₃₁,f, which is the charge on its faces for a stretch in the plane, is up to 0.08 C/m² in size, with the film's normal along (x, y, z) = (0.00, −0.99, 0.15). With that normal, e₃₁,f is +0.08 C/m² for a stretch along (x, y, z) = (1.00, 0.00, 0.00), against +0.04 for one across that. Of the +0.08, +0.01 comes from the electrons with the atoms held, and +0.07 from the atoms' shifts, to which the vibration at 989 cm⁻¹ (71% O and 29% P, by kinetic energy) gives +0.21. The harvesting figure e₃₁,f²/ε is up to 0.07 GPa, with the normal along (x, y, z) = (0.00, −0.99, 0.16), where the film's relative permittivity is 10.4.", "In size, the largest longitudinal d is 0.9 pC/N, along (x, y, z) = (0.00, −0.83, 0.56). The largest voltage coefficient g of a plate with electrodes on its faces, which is d over the free crystal's permittivity, both along its normal, is 10.3 mV m/N, along (x, y, z) = (0.00, −0.81, 0.58). The largest shear coefficient of any cut is 1.7 pC/N in size, with the field along a, and the shear in a plane that contains the field. The hydrostatic coefficient, which is the polarisation that an equal pressure on all sides gives, is 0.7 pC/N in size. For a field along the polar axis, in whichever sense gives the larger result, the least of the three principal strain coefficients is 0.1 pC/N. That is no further from zero than its error of 0.8 pC/N, so its sign isn't settled.", "For comparison, the crystal was relaxed again and calculated wholly in PBEsol, with a U of 2.8 eV on Cr and 3.9 eV on Mn. Its volume there is 0.1% larger. Its gap on the k-mesh is then 2.20 eV. That gives a largest longitudinal e of 0.20 C/m² and d of 1.2 pC/N. That relaxation, and any run in PBEsol with phonons or Berry phases, count in this record's times, but not in its values.", "The remaining notes are on the crystal's structure and ground state.", "The magnetic order is undecided, since the lowest states are too close to rank with confidence.", "The gap depends on the order: in r²SCAN+U and on the same k-points, another state, with opposed spins and no net moment, has a gap that is 0.07 eV wider."]}, "run_times": {"this_property": ["r²SCAN+U finite-difference Γ-point phonons with their ground state (36 atoms, 50 k-points, spin-polarised): 17 min on 16 vCPUs (AMD EPYC).", "r²SCAN+U single point with Berry-phase polarisation, 41 runs (36 atoms, spin-polarised): from 24 s to 75 s (both of those: 4×4×4 k-mesh) on 16 vCPUs (AMD EPYC), summing to 38 min.", "r²SCAN+U single point with Berry-phase polarisation (36 atoms, 3×3×3 k-mesh, spin-polarised): 55 s on 4 vCPUs (AMD EPYC).", "HSE06 single point (36 atoms, 2×2×2 k-mesh, spin-polarised): 46 s on 16 vCPUs (AMD EPYC).", "HSE06 DFPT permittivity and Born charges with their ground state (36 atoms, 2×2×2 k-mesh, further k-points of its own for the field's response, spin-polarised): 6.0 min on 32 vCPUs (AMD EPYC).", "PBEsol+U single point (36 atoms, 3×3×3 k-mesh, spin-polarised): 34 s on 4 vCPUs (AMD EPYC).", "PBEsol+U single point (36 atoms, 108 k-points, spin-polarised): 15 s on 16 vCPUs (AMD EPYC).", "PBEsol+U relaxation (36 atoms, 3×3×3 k-mesh, spin-polarised, 6 steps): 23 s on 16 vCPUs (AMD EPYC).", "PBEsol+U single point with band energies, 2 runs (36 atoms, 108 k-points, spin-polarised): 39 s (bands at 21 k-points) and 49 s (bands at 35 k-points) on 16 vCPUs (AMD EPYC).", "PBEsol+U DFPT Γ-point phonons, permittivity and Born charges with their ground state (36 atoms, 50 k-points, further k-points of its own for the field's response, spin-polarised): 6.0 min on 16 vCPUs (AMD EPYC).", "PBEsol+U single point with Berry-phase polarisation, 3 runs (36 atoms, 3×3×3 k-mesh, spin-polarised): 30 to 47 s each on 4 vCPUs (AMD EPYC), summing to 2.1 min.", "PBEsol+U single point with Berry-phase polarisation, 2 runs (36 atoms, 3×3×3 k-mesh, spin-polarised): 17 to 19 s each on 16 vCPUs (AMD EPYC).", "Together these used 21 vCPU-hours."]}}